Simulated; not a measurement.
{"formula": "C8H5F3O2", "space_group": "P2_1/c", "property": "Bader charges", "method": {"name": "r²SCAN+rVV10, with Bader's analysis of the density", "program": "our DFT code", "known_error": "In our tests on over 100 crystals, our DFT code's and VASP's mean charges of an element differed by 0.01 e in the median, and by about 0.3 e at most, in perchlorates, where our DFT code's match a calculation with all the electrons."}, "notes": ["Sites are numbered by element in the order of the structure's list, and are given only where an element's atoms differ by 0.05 e or more.", "A Bader charge is not an oxidation state: in a salt it's usually smaller, and in an alloy it also counts how the atoms share the space.", "Our own script averages the atoms' charges, and gives any maximum of the density on a bond between two like atoms of a non-metal or metalloid to those atoms.", "The remaining notes are on the crystal's structure and ground state.", "In a crystal of molecules, the gap in r²SCAN+rVV10 was typically 35 to 45% narrower than by G₀W₀ in our tests."], "structure": {"cell": {"a": 4.681, "b": 20.264, "c": 7.784, "beta": 108.5}, "sites": [["C", "4e", -0.0182, 0.1038, 0.4887], ["C", "4e", 0.0124, 0.1751, 0.7408], ["C", "4e", 0.1322, 0.6557, 0.937], ["C", "4e", 0.2373, 0.071, 0.594], ["C", "4e", 0.2695, 0.1426, 0.8472], ["C", "4e", 0.3501, 0.5494, 0.6235], ["C", "4e", 0.3835, 0.089, 0.7736], ["C", "4e", 0.4158, 0.169, 0.0362], ["H", "4e", 0.0733, 0.7167, 0.7037], ["H", "4e", 0.1277, 0.5887, 0.15], ["H", "4e", 0.0612, 0.0134, 0.1483], ["H", "4e", 0.3332, 0.6816, 0.0164], ["H", "4e", 0.3248, 0.0302, 0.5367], ["O", "4e", 0.24, 0.5511, 0.4573], ["O", "4e", 0.2439, 0.5116, 0.7259], ["F", "4e", 0.2864, 0.6801, 0.4254], ["F", "4e", 0.2975, 0.2278, 0.0596], ["F", "4e", 0.3779, 0.129, 0.1654]], "relaxed_in": "r²SCAN+rVV10", "starting_structure": "a measured one from the Crystallography Open Database"}, "values": {"mean_charges_e": {"C": 0.43, "H": 0.21, "O": -1.24, "F": -0.68}, "charges_of_unlike_sites_e": {"C1": -0.01, "C2": 0.0, "C3": -0.01, "C4": -0.01, "C5": -0.01, "C6": 1.67, "C7": 0.0, "C8": 1.85, "H1": 0.09, "H2": 0.1, "H3": 0.66, "H4": 0.08, "H5": 0.1}, "mean_basin_volumes_Å3": {"C": 9.0, "H": 5.2, "O": 15.2, "F": 14.7}}, "ground_state": {"method": "r²SCAN+rVV10", "program": "our DFT code", "energy_above_hull_meV_per_atom": 226, "magnetic_order": "none"}, "notes_on_the_results": {"notes": ["The remaining notes are on the crystal's structure and ground state.", "Its volume ends 8% smaller than in the measured structure from which it began. The calculation leaves out thermal and zero-point expansion."]}, "run_times": {"this_property": ["Our DFT code, r²SCAN+rVV10 single point with Bader charges (72 atoms, 54 k-points): 97 s on 16 vCPUs (Intel Xeon)."]}}